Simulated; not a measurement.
{"formula": "Ag7ZnF12", "space_group": "R-3", "property": "plasma frequency and Fermi velocity", "method": {"name": "r²SCAN", "program": "The DFT code and BoltzTraP2 26.3.1", "known_error": "In our tests on 28 metals, its plasma frequencies missed the measured ones by 13% in the median and were mostly too high, most of all in the magnets Fe and FeSn, at 1.7 and 2.6 times the measured."}, "notes": ["BoltzTraP2 interpolated the bands from 268 irreducible k-points. The sums over the Fermi surface are at 300 K, without spin–orbit coupling. The plasma frequency is Drude's, unscreened. All electrons are taken to have one mean free path λ, which isn't calculated. Correlations that make electrons heavier are left out.", "These are the figures of the magnetic order that is given, and can change much with that order.", "The remaining notes are on the crystal's structure and ground state.", "Without a U, r²SCAN can turn an insulating oxide or halide with moments into a metal.", "r²SCAN can give a metal moments that are too large, or that the real one lacks, and can choose the wrong order."], "values": {"plasma_frequency_eV": 0.77, "rms_fermi_velocity_1e5_m_per_s": 1.21, "resistivity_times_mean_free_path_1e-16_ohm_m2": 106, "lowest_plasma_frequency_eV": 0.74, "highest_plasma_frequency_eV": 0.78, "resistivity_times_mean_free_path_along_best_axis_1e-16_ohm_m2": 105, "resistivity_times_mean_free_path_along_worst_axis_1e-16_ohm_m2": 108, "spin_polarisation_of_current_percent": -100}, "structure": {"cell": {"a": 15.496, "c": 5.872}, "sites": [["Ag", "3a", 0, 0, 0], ["Ag", "18f", 0.0764, 0.246, 0.5065], ["Zn", "3b", 0, 0, 0.5], ["F", "18f", 0.0463, 0.603, 0.0212], ["F", "18f", 0.0461, 0.9235, 0.6989]], "relaxed_in": "r²SCAN", "starting_structure": "a calculated one from the Alexandria database"}, "ground_state": {"method": "r²SCAN", "program": "dft", "energy_above_hull_meV_per_atom": 94, "magnetic_order": "ferromagnetic"}, "notes_on_the_results": {"notes": ["The plasma frequency is 0.78 eV in the ab plane and 0.74 along c, with a root mean square of 0.77.", "The resistivity times λ is 105 × 10⁻¹⁶ Ω m² in the ab plane and 108 along c, with a harmonic mean of 106.", "The mean plasma frequency is 0.02 eV for the majority spin and 0.77 eV for the minority spin, which add in squares. In these sums the two spins have 0.00 and 0.32 states per eV and atom. With one relaxation time, the current's spin polarisation is 100%, in favour of the minority spin.", "The remaining notes are on the crystal's structure and ground state.", "The ground state's Fermi level lies about 0.6 eV below a gap of about 1.4 eV, with 3 holes between them for every 20 atoms."]}, "run_times": {"this_property": ["r²SCAN single point with band energies, 5 runs (20 atoms, 320 k-points, spin-polarised): from 64 s (bands at 37 k-points) to 1.7 min (bands at 320 k-points) on 16 vCPUs (AMD EPYC), summing to 6.9 min.", "BoltzTraP2, band interpolation and Boltzmann transport, 3 runs (20 atoms, 10 bands): from 3 s (113 irreducible k-points) to 4 s (37 irreducible k-points) on 4 vCPUs (AMD EPYC), summing to 10 s.", "Together these used 1.9 vCPU-hours."]}}